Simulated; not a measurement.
{"formula": "Ni5O4(AsO4)2", "space_group": "C2", "property": "effective masses", "method": {"name": "r²SCAN+U without spin–orbit coupling or phonons, as the bare bands' conductivity masses, averaged over each edge's carriers at 300 K", "program": "The DFT code and BoltzTraP2 26.3.1"}, "notes": ["A carrier's mass is the harmonic mean over directions.", "The distance to the next band is the least at one k-point, among the states within 0.1 eV of the edge.", "A density-of-states mass is that of one band with both spins which would hold as many carriers.", "The moments are held in their order, which a real crystal may have lost at 300 K. Another order, even of nearly the same energy, can halve or double a heavy mass.", "These masses can depend strongly on the U, and with the same U two codes differed by a quarter in one of our tests. Real carriers in such a crystal may hop as small polarons, which are left out.", "Coordinates of k are in the reciprocal axes of the conventional cell.", "The remaining notes are on the crystal's structure and ground state.", "In our tests on oxides, the gap in r²SCAN with a U missed measured ones by 0.5 eV on average, and was about as often too wide as too narrow.", "r²SCAN+U can choose the wrong magnetic order, or give one to a crystal that really has none.", "With a U, an order of the d orbitals can distort a crystal far more than it really does."], "caution": "Some of these results are doubtful; see the notes after them.", "structure": {"cell": {"a": 9.328, "b": 8.63, "c": 5.054, "beta": 96.25}, "sites": [["Ni", "2a", 0, 0, 0], ["Ni", "2a", 0, 0.3314, 0], ["Ni", "2a", 0, 0.6637, 0], ["Ni", "2b", 0, 0.4887, 0.5], ["Ni", "2b", 0, 0.8428, 0.5], ["As", "4c", 0.1846, 0.1662, 0.5522], ["O", "4c", 0.0905, 0.4939, 0.8451], ["O", "4c", 0.0928, 0.8314, 0.8615], ["O", "4c", 0.1175, 0.1676, 0.8567], ["O", "4c", 0.1304, 0.009, 0.3735], ["O", "4c", 0.1305, 0.6623, 0.3836], ["O", "4c", 0.1309, 0.3276, 0.3768]], "relaxed_in": "r²SCAN+U (U = 2.4 eV on Ni)", "starting_structure": "a calculated one from the Materials Project"}, "values": {"electron_mass_mₑ": 3.7, "electron_masses_by_direction_mₑ": {"at 17° from the normal to the bc plane": 2.0, "along b": 5.5, "at 17° from c": 6.7}, "electron_density_of_states_mass_mₑ": 3.2, "effective_density_of_conduction_states_at_300_K_per_cm3": 1.4e+20, "conduction_bottom_at": "zone-boundary point k = (0, 0, 0.5)", "distance_to_the_next_conduction_band_of_its_spin_eV": 0.25, "distance_to_the_conduction_bottom_of_the_other_spin_eV": 0.58, "hole_mass_mₑ": 8.4, "hole_masses_by_direction_mₑ": {"at 2° from the normal to the ab plane": 4.8, "at 2° from a": 13, "along b": 14}, "hole_density_of_states_mass_mₑ": 6.1, "effective_density_of_valence_states_at_300_K_per_cm3": 3.8e+20, "valence_top_at": "near k = (0.97, 0.03, −0.08)", "distance_to_the_next_valence_band_of_its_spin_eV": 0.63, "distance_to_the_valence_top_of_the_other_spin_eV": 0.52}, "ground_state": {"method": "r²SCAN+U", "program": "dft", "energy_above_hull_meV_per_atom": 96, "magnetic_order": "ferrimagnetic"}, "notes_on_the_results": {"notes": ["The gap of these bands, 0.12 eV, is well under HSE06's, 1.23, but HSE06 can overstate the gaps of such compounds, so either may be the nearer.", "The real crystal may be a metal, without these band edges.", "The remaining notes are on the crystal's structure and ground state.", "The crystal's relaxation began in space group C2/m with 19 atoms in the primitive cell, and didn't keep that symmetry."], "on_the_method": {"known_error": "We have no test on magnets or on bands as narrow as its electrons' and holes', whose masses depend strongly on the functional and the U, and whose real carriers often hop as small polarons."}}, "run_times": {"this_property": ["r²SCAN+U single point with band energies, 6 runs (19 atoms, 448 k-points, spin-polarised): from 35 s (bands at 5 k-points) to 1.9 min (bands at 320 k-points) on 16 vCPUs (AMD EPYC), summing to 8.1 min.", "BoltzTraP2, band interpolation and Boltzmann transport (19 atoms, 3 bands, 341 irreducible k-points): 6 s on 4 vCPUs (AMD EPYC).", "Together these used 2.2 vCPU-hours."]}}